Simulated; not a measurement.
{"formula": "NaCaMnCl5", "space_group": "C2/c", "property": "magnetic ordering temperature, exchange couplings and magnons", "method": {"name": "r²SCAN+U+rVV10 (U = 1.7 eV on Mn) fit to collinear orders' energies, with a classical Monte Carlo", "program": "The DFT code and UppASD 6.0.2", "known_error": "On oxides and fluorides with a U it was mostly too low, and came within a quarter of the measured ordering temperature for 7 of 9 in our first test but only 1 of 11 in a second, where it gave 0.1 to 2 times the measured one, and it was far too high for a ferromagnetic iodide."}, "notes": ["These values belong to the calculated collinear order, which may well not be the real one, and another order would have others.", "The couplings are from the energies of collinear orders, with the relaxed crystal held. 15 runs were made, in cells of up to 32 atoms. The k-meshes have 12 to 24 points.", "The Curie–Weiss temperature is much rougher than an ordering temperature, and can have the wrong sign where couplings compete.", "A coupling's neighbours are the number of such pairs that an atom of its first site has, on average.", "With the same couplings, quantum spins S would have mean-field and Curie–Weiss temperatures (S + 1)/S times as large as these classical ones.", "With a U the couplings and magnons may still be too strong. Classical spins order too low, which can hide that in the temperature.", "The remaining notes are on the crystal's structure and ground state.", "In our tests on five chlorides and bromides, the gap in r²SCAN with a U was up to 1.5 eV too narrow.", "r²SCAN+U+rVV10 can choose the wrong magnetic order, or give one to a crystal that really has none."], "caution": "Some of these results are doubtful; see the notes after them.", "structure": {"cell": {"a": 8.533, "b": 11.556, "c": 9.504, "beta": 112.45}, "sites": [["Na", "4e", 0, 0.3486, 0.25], ["Ca", "4a", 0, 0, 0], ["Mn", "4e", 0, 0.6812, 0.25], ["Cl", "4e", 0, 0.1063, 0.25], ["Cl", "8f", 0.1508, 0.1981, 0.6453], ["Cl", "8f", 0.1682, 0.4441, 0.947]], "relaxed_in": "r²SCAN+U+rVV10 (U = 1.7 eV on Mn)", "starting_structure": "a calculated one from the Alexandria database"}, "values": {"neel_temperature_K": 0.86, "mean_field_temperature_K": 1.4, "curie_weiss_temperature_K": -1.7, "model_keeps_the_order": true, "magnon_bandwidth_meV": 0.15, "mean_spins_with_what_they_induce_μB": {"Mn": 5.0}, "chief_couplings": [{"pair": "Mn–Mn", "distance_Å": 5.28, "neighbours": 2, "spins": "parallel", "J_meV": 0.0}, {"pair": "Mn–Mn", "distance_Å": 6.33, "neighbours": 2, "spins": "opposed", "J_meV": 0.0}, {"pair": "Mn–Mn", "distance_Å": 7.18, "neighbours": 4, "spins": "opposed", "J_meV": -0.08}, {"pair": "Mn–Mn", "distance_Å": 7.67, "neighbours": 2, "spins": "parallel", "J_meV": -0.02}, {"pair": "Mn–Mn", "distance_Å": 8.77, "neighbours": 2, "spins": "opposed", "J_meV": -0.03}]}, "ground_state": {"method": "r²SCAN+U+rVV10", "program": "dft", "energy_above_hull_meV_per_atom": 73, "magnetic_order": "antiferromagnetic", "kind_of_order_is_decided_in_this_method": false}, "notes_on_the_results": {"notes": ["They are fitted to E = −Σ J e·e over pairs of unit vectors, so a positive J favours parallel spins. There are 6 couplings, out to 8.8 Å, which take in those of longer bonds. Of the couplings, 1 is too small to tell from none, and taken as none. The fit misses the energies by 0.00 meV per spin, where those energies span 0.39 meV per spin.", "All of one atom's couplings add up to: Mn +0.35 meV. In such a sum each counts as positive where it favours this order. In the model, parallel spins lie 0.39 meV per spin above this order, with the structure held.", "In the model this order is stable against every small turn, so no spiral, canting or other order lies lower.", "The order's stiffness depends on distant couplings, which stand in for all longer ones, so the Monte Carlo's figure is rough.", "The magnons are from linear spin-wave theory without anisotropy, and long waves travel at 0.12 km/s in the fastest direction and 0.03 in the slowest. But the long waves depend too much on distant couplings for that to be given as a value.", "The remaining notes are on the crystal's structure and ground state.", "The magnetic order is undecided, since the lowest states are too close to rank with confidence.", "The gap depends on the order: in r²SCAN+U+rVV10 and on the same k-points, another state, with a net moment of 5.0 μB per formula unit, has a gap that is 0.22 eV narrower."]}, "run_times": {"this_property": ["r²SCAN+U+rVV10 single point, 15 runs (spin-polarised): from 8 s (16 atoms, 24 k-points) to 40 s (32 atoms, 18 k-points) on 16 vCPUs (Intel Xeon), summing to 5.5 min.", "UppASD, classical Heisenberg Monte Carlo temperature scan with the model's ground state and spin waves (4 spins and 24 couplings per cell, supercells of some thousands of spins): 19 s on 16 vCPUs (AMD EPYC).", "Together these used 92 vCPU-minutes."]}}